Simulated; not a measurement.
{"title": "HF splitting its H–F bond, from starts over Ga and SbH, on bare GaSb(110) (after 1 HF)", "sort": "an anion's further protonation", "process": "chemical etching, by neutral molecules or atoms in a vacuum, with no ions, light or solvent", "equation": "*SbH + HF(g) → F (on 1 Ga) + *SbH–H", "notation": "A star marks an atom that is bound to the rest of the solid, a dot a dangling bond, and (g) one molecule or atom in the gas. A cation is written with every halogen that touches it, shared ones included, and without its other anions, so that isn't its valence.", "surface": "bare GaSb(110). The surface had already been through *Ga + *Sb + HF(g) → *Ga–F + *Sb–H. Each earlier step gave the lowest such product that a search found, whatever its barrier.", "molecules": ["HF, hydrogen fluoride"], "series": [{"series": "A molecule parts over two of the surface's atoms (the etchant: HX; the proton's relay: none; the surface: bare GaSb(110); the earlier steps: 1 × HX on one Sb; the atoms to which its halves are drawn: Ga and SbH)", "what_changes": "the halogen X", "here": "F"}], "method": {"slab": "The slab was cut from the bulk crystal, with 5 atomic layers and a bare, relaxed back. The lowest 2 are held. For this record DFT relaxed all but the 24 held atoms of the slab's 62 (Ga₃₀Sb₃₀HF), in a periodic cell of 12.95 by 12.21 Å at 90° (1.58 nm²) that is 25 Å high. The cell's sides and the held atoms' places were set beforehand, with our DFT code, another plane-wave PAW code.", "dft": "Plane-wave PAW DFT in VASP 6.6.1, with a cutoff of 500 eV, a 2×2 mesh of k-points shifted from Γ by 0.5 and 0.5 of a step, Gaussian smearing of 0.01 eV and a dipole correction. Each gas is one molecule in a box, at the same cutoff. The PAW datasets are VASP's F_GW_new, Ga_d, H_GW and Sb_GW, whose projectors are applied in real space on slabs. Structures were converged on r²SCAN+rVV10's own forces, to 0.045 eV/Å unless a doubt says otherwise, by our optimiser, in which a learned potential only chooses the next point. A few later relaxations took BFGS steps instead. Each energy is then a single point from a fresh start, with its total moment held at a whole number. Where a closed shell on a slab had orbitals that polarise easily, or a narrow gap, a start with opposed moments was tried too, and a triplet if that won, if the gap was narrow or, in r²SCAN+rVV10, if one atom had filled and empty levels close together. A molecule with a small gap was tried at other total moments. Other methods began from r²SCAN+rVV10's moments, and on a slab kept an open shell's total. The lowest state is given, and that search can miss a lower one. The values in HSE06-D3(BJ), rev-vdW-DF2 and RPBE are such single points on r²SCAN+rVV10's structures, and not those methods' own minima or saddles. RPBE has no dispersion term, so can put a state that dispersion binds, as it does a large adsorbed molecule, far too high. Short launches in RPBE start each run, seed its spins, and print the charges of r²SCAN+rVV10's orbitals, which they then hold still. Their energies and forces, of which VASP can warn, aren't used. HSE06's exact exchange is on VASP's coarser grid (PRECFOCK = Fast), which by an estimate puts about 1% of such cases off by 0.02 to 0.05 eV, or over 10% of a small value.", "search": "Paths were searched with the potential PET-MAD (PET-MAD-S 1.6, learned from r²SCAN without spin), with D3(BJ) added. From 3 choices of reacting atoms it relaxed 98 poses with the bonds half made, tried to climb from 6 of them to saddles, and drove the bonds from 10 other starts, and found 15 paths, repeats included. The choices were of these sorts: over two bonded atoms; over two atoms that aren't bonded. 6 of the lowest paths were then tried in DFT. The record gives one that runs downhill from the gas if there is one, and otherwise the lowest, preferring those without side reactions. Each saddle has a negative curvature in DFT, and was followed down on both sides. A lower path, or another reaction altogether, may exist. Any barrier between the gas and the path's start wasn't searched for in DFT. Beside those counts, a second search from 24 new starts, with another learned potential, offered DFT two further paths. DFT also relaxed an adsorbed form that an earlier search had met on this surface, for this step or another. That gave the adsorbed complex, in which the gas lies 5.7 Å from the nearest of the surface's reacting atoms. DFT also relaxed another form of the surface before the step, which was built from another halogen's case.", "zero_point_terms": "They are harmonic, from the vibrations of 9 atoms at and around the reacting bonds, with all the others held. DFT's are from central differences of 0.03 Å, which soften the turning of an X–H, so that a free H₂'s or HF's reads up to about 200i cm⁻¹. "}, "known_errors": ["This sort of step hasn't been checked against measurements. Where 17 saddles from the same search were set against experiments, mostly for small molecules on silicon and metals, r²SCAN+rVV10's energy from the gas was off by 0.38 eV on average (70% of their mean size), and too low in 16. These checks, and any counts of repeated searches, are from calculations in our DFT code, another code. The quickest 26 of 28 steps that were searched afresh in both codes had the same sort of outcome, though in one a search found only a part of the path. Their r²SCAN+rVV10 barriers and other energies differed by a mean 0.018 eV (under 2%), and by at most 0.05 eV but for two reaction energies (0.13 and 0.28 eV), whose searches probably found different products. The other 2 weren't compared.", "In a random 44 steps with a whole barrier, a harder search from another seed moved that by a mean 0.04 eV (3%), and lowered no highest saddle by over 0.05 eV, but in two it found only a barrier 0.3 or 0.5 eV (5 or 48%) higher. Of eight with a partial or stray path, it lowered one by 1.05 eV (75% of those barriers' mean). Of 11 with no barrier, it gave a saddle in one. ", "Energies are electronic ones, extrapolated to no smearing, with no zero-point, thermal or entropy terms and no spin–orbit coupling. They hold for this slab and coverage, and the slab's size wasn't varied for this case.", "A surface that earlier steps prepared may not be in its lowest form. "], "doubts": ["Some of these results are doubtful; see the notes after them."], "reacting_bonds": {"mechanism_searched": "The molecule's F is drawn towards Ga, but may end elsewhere. Its H goes to SbH.", "site_and_mechanism": "over two bonded atoms", "bonds_to_form": ["Sb55–H64"], "bonds_to_break": ["F63–H64"], "pairs_that_the_search_drew_together": ["Ga40–F63"], "bonds_free_to_break_or_stay": ["Ga40–Sb55"]}, "outcome": "One saddle was found on the path.", "values": [{"quantity": "barrier", "definition": "The energy of the saddle less that of the adsorbed complex. The path itself starts 0.43 eV above the latter, and no barrier between those two was calculated.", "eV": {"r²SCAN+rVV10": 1.15, "HSE06-D3(BJ)": 1.21, "rev-vdW-DF2": 1.01, "RPBE": 0.92}, "agreement": "The slab's 3 methods with dispersion span 0.20 eV, or 17% of r²SCAN+rVV10's value.", "zero_point_term_to_add_eV": {"r²SCAN+rVV10": -0.14}}, {"quantity": "saddle's energy from the gas", "definition": "The energy of the saddle less that of the reactants apart. It's negative where the saddle lies below the gas's level.", "eV": {"r²SCAN+rVV10": 0.33, "HSE06-D3(BJ)": 0.53, "rev-vdW-DF2": 0.29, "RPBE": 0.58}, "agreement": "The slab's 3 methods with dispersion agree on the sign, and span 0.24 eV, or 73% of r²SCAN+rVV10's value. RPBE, without dispersion, has the same sign as r²SCAN+rVV10.", "zero_point_term_to_add_eV": {"r²SCAN+rVV10": -0.1}}, {"quantity": "reverse barrier", "definition": "The energy of the saddle less that of the path's end.", "eV": {"r²SCAN+rVV10": 0.42, "HSE06-D3(BJ)": 0.48, "rev-vdW-DF2": 0.34, "RPBE": 0.4}, "agreement": "The slab's 3 methods with dispersion span 0.14 eV, or 33% of r²SCAN+rVV10's value.", "zero_point_term_to_add_eV": {"r²SCAN+rVV10": -0.06}}, {"quantity": "adsorption energy", "definition": "The energy of the adsorbed complex less that of the reactants apart. It's negative where the gas binds, before it reacts. Only places near the reacting sites were searched.", "eV": {"r²SCAN+rVV10": -0.82, "HSE06-D3(BJ)": -0.68, "rev-vdW-DF2": -0.72, "RPBE": -0.34}, "agreement": "The slab's 3 methods with dispersion agree on the sign, and span 0.14 eV, or 17% of r²SCAN+rVV10's value. RPBE, without dispersion, has the same sign as r²SCAN+rVV10.", "zero_point_term_to_add_eV": {"r²SCAN+rVV10": 0.04}}, {"quantity": "reaction energy"}, {"quantity": "reaction energy to the lowest product found"}, {"quantity": "reaction energy, from a lower form of the surface"}], "rate_constants": {"about": "log₁₀ of rates in s⁻¹ over one saddle at one site, by harmonic transition-state theory. Each takes its method's energies, and r²SCAN+rVV10's quantum vibrations of the atoms that the zero-point terms cover, with those under 50 cm⁻¹ raised to that. The spread is that of the methods with dispersion. It isn't the whole error, since tunnelling, other paths, anharmonic motion and the other atoms' entropy are left out. None is given where a barrier is too low for the theory, or from a molecule that the method binds by under 3kT. They haven't been checked against measurements, and aren't rates of growth or etching.", "tables": [{"of": "From the gas over the saddle. It's for a free site and an ideal gas at 1 Torr, and holds while adsorbed molecules mostly desorb again. None is given where they would mostly fill the site.", "rates": [{"celsius": 250, "log10_per_second": {"r²SCAN+rVV10": 0.6, "HSE06-D3(BJ)": -1.4, "rev-vdW-DF2": 1.0, "RPBE": -1.8}, "spread_in_decades": 2.4}, {"celsius": 600, "log10_per_second": {"r²SCAN+rVV10": 1.6, "HSE06-D3(BJ)": 0.4, "rev-vdW-DF2": 1.8, "RPBE": 0.2}, "spread_in_decades": 1.4}]}, {"of": "From the adsorbed complex over the saddle. The molecule can desorb instead, so this doesn't rank gases by how readily they react.", "rates": [{"celsius": 25, "log10_per_second": {"r²SCAN+rVV10": -4.4, "HSE06-D3(BJ)": -5.5, "rev-vdW-DF2": -2.1, "RPBE": -0.5}, "spread_in_decades": 3.4}, {"celsius": 250, "log10_per_second": {"r²SCAN+rVV10": 3.1, "HSE06-D3(BJ)": 2.5, "rev-vdW-DF2": 4.5, "RPBE": 5.4}, "spread_in_decades": 2.0}, {"celsius": 600, "log10_per_second": {"r²SCAN+rVV10": 7.2, "HSE06-D3(BJ)": 6.9, "rev-vdW-DF2": 8.0, "RPBE": 8.6}, "spread_in_decades": 1.1}]}, {"of": "Backwards from the path's end over the saddle.", "rates": [{"celsius": 25, "log10_per_second": {"r²SCAN+rVV10": 6.1, "HSE06-D3(BJ)": 5.1, "rev-vdW-DF2": 7.5, "RPBE": 6.4}, "spread_in_decades": 2.4}, {"celsius": 250, "log10_per_second": {"r²SCAN+rVV10": 8.8, "HSE06-D3(BJ)": 8.2, "rev-vdW-DF2": 9.5, "RPBE": 8.9}, "spread_in_decades": 1.3}, {"celsius": 600, "log10_per_second": {"r²SCAN+rVV10": 10.2, "HSE06-D3(BJ)": 9.8, "rev-vdW-DF2": 10.6, "RPBE": 10.3}, "spread_in_decades": 0.8}]}]}, "states": {"about": "All of these are r²SCAN+rVV10's, unless a key names another method. An atom's number is its place in the cell, and a bonded neighbour is any atom within about 1.3 times the sum of the covalent radii, which at a saddle can be a mere contact. Energies count from the surface before the step, with any arriving gas far away. An imaginary wavenumber is from DFT's curvature along a direction that the optimiser's model gave, so its size is roughly a lower limit. Stiff vibrations are the harmonic ones above 1300 cm⁻¹, of the atoms around the reacting bonds alone. A slab's gap and edges are those of the whole thin slab at its k-points, surface states and underside included, so they aren't the material's own. Those points omit Γ, so they can overstate even the slab's gap, and serve only to compare states. Where a molecule has no bound empty level, its LUMO is a state of its box. The dipole is the whole cell's, and is positive where its positive end is on top. Bader's charges are from VASP's smooth valence density, in basins that critic2 found, and in tests lay up to 0.23 e from those of our DFT code (about 6% of Si's, and 10% of H's). ", "in_order": [{"state": "the surface before the step", "is": "a minimum", "lengths_Å": {"Ga40–Sb55": 2.68}, "stiff_vibrations_per_cm": [1685], "bonded_neighbours_Å": {"Ga40": "Sb46 2.64, Sb44 2.66, Sb34 2.67, Sb55 2.68", "Sb55": "H62 1.77, Ga51 2.63, Ga40 2.68"}, "bader_charges_e": {"Ga40": 0.32, "Sb55": 0.11}, "gap_eV": {"r²SCAN+rVV10": 1.33, "HSE06-D3(BJ)": 1.66}, "band_edges_from_the_vacuum_eV": {"r²SCAN+rVV10": {"highest_filled": -5.33, "lowest_empty": -4.0}, "HSE06-D3(BJ)": {"highest_filled": -5.46, "lowest_empty": -3.79}}, "dipole_e_Å": -0.18}, {"state": "the arriving gas", "is": "a molecule of HF", "lengths_Å": {"F63–H64": 0.92}, "stiff_vibrations_per_cm": [4055], "bonded_neighbours_Å": {"F63": "H64 0.92", "H64": "F63 0.92"}, "bader_charges_e": {"F63": -0.77, "H64": 0.77}, "homo_lumo_gap_eV": {"r²SCAN+rVV10": 9.72, "HSE06-D3(BJ)": 10.73}}, {"state": "the adsorbed complex", "is": "a minimum off the path, the lowest that was found with the gas whole, which may lie at another site", "energy_eV": -0.82, "lengths_Å": {"F63–H64": 1.03, "F63–Ga53": 2.14, "H64–F61": 1.34}, "stiff_vibrations_per_cm": [1559, 2194], "bonded_neighbours_Å": {"Ga53": "F63 2.14, Sb57 2.65, Sb47 2.65, Sb59 2.66", "F61": "Ga49 1.91", "F63": "H64 1.03, Ga53 2.14", "H64": "F63 1.03"}, "bader_charges_e": {"Ga53": 0.54, "F61": -0.77, "F63": -0.81, "H64": 0.77, "sum over the atoms from the gas": -0.04}, "gap_eV": {"r²SCAN+rVV10": 1.28, "HSE06-D3(BJ)": 1.62}, "dipole_e_Å": -0.1, "other_bonds_since_the_reactants": "Ga53–F63 formed"}, {"state": "the path's start", "is": "a minimum", "energy_eV": -0.39, "lengths_Å": {"Sb55–H64": 2.77, "F63–H64": 0.94, "Ga40–F63": 4.36, "Ga40–Sb55": 2.68}}, {"state": "the saddle", "is": "a saddle", "energy_eV": 0.33, "lengths_Å": {"Sb55–H64": 1.85, "F63–H64": 1.46, "Ga40–F63": 4.0, "Ga40–Sb55": 2.64}, "angles_deg": {"F63–H64–Sb55": 162, "Ga40–Sb55–H64": 92}, "imaginary_wavenumber_per_cm": 622, "stiff_vibrations_per_cm": [1815], "bonded_neighbours_Å": {"Ga40": "Sb44 2.61, Sb34 2.62, Sb55 2.64, Sb46 2.65", "Sb55": "H62 1.74, H64 1.85, Ga40 2.64, Ga51 2.73", "F63": "Ga50 1.94", "H64": "Sb55 1.85"}, "bader_charges_e": {"Ga40": 0.3, "Sb55": 0.2, "F63": -0.74, "H64": 0.15, "sum over the atoms from the gas": -0.59}, "gap_eV": {"r²SCAN+rVV10": 1.2, "HSE06-D3(BJ)": 1.54}, "dipole_e_Å": -0.27, "other_bonds_since_the_reactants": "Ga50–F63 formed"}, {"state": "the path's end", "is": "a minimum", "energy_eV": -0.09, "lengths_Å": {"Sb55–H64": 1.7, "F63–H64": 3.41, "Ga40–F63": 4.43, "Ga40–Sb55": 2.69}, "stiff_vibrations_per_cm": [1825, 2005], "bonded_neighbours_Å": {"Ga40": "Sb44 2.61, Sb34 2.65, Sb46 2.65, Sb55 2.69", "Sb55": "H64 1.70, H62 1.73, Ga51 2.68, Ga40 2.69", "F63": "Ga50 1.81", "H64": "Sb55 1.70"}, "bader_charges_e": {"Ga40": 0.33, "Sb55": 0.43, "F63": -0.76, "H64": -0.21, "sum over the atoms from the gas": -0.97}, "gap_eV": {"r²SCAN+rVV10": 1.18, "HSE06-D3(BJ)": 1.53}, "dipole_e_Å": -0.35, "other_bonds_since_the_reactants": "Ga50–F63 formed"}]}, "structures": {"about": "Positions in Å of the reacting groups and the atoms that hold them, with the vacuum along +z. The minima and saddles are r²SCAN+rVV10's. The slab is periodic in its plane, so two bonded atoms may be printed a cell apart.", "the path's start": "Sb34 6.48 4.56 10.58; Ga40 6.51 6.10 12.74; Sb44 4.32 7.59 12.71; Sb46 8.67 7.62 12.73; Ga50 4.36 9.47 14.55; Ga51 8.76 3.51 14.42; Sb55 6.58 4.84 15.11; H62 5.52 3.59 14.45; F63 4.64 7.76 16.31; H64 5.09 6.96 16.08", "the saddle": "Sb34 6.48 4.51 10.53; Ga40 6.46 6.18 12.55; Sb44 4.29 7.63 12.66; Sb46 8.67 7.63 12.71; Ga50 4.53 9.14 14.80; Ga51 8.85 3.50 14.50; Sb55 6.63 5.03 14.92; H62 5.31 3.90 14.80; F63 4.96 7.64 15.95; H64 5.79 6.46 15.74", "the path's end": "Sb34 6.47 4.54 10.56; Ga40 6.39 6.25 12.58; Sb44 4.24 7.71 12.77; Sb46 8.65 7.63 12.76; Ga50 4.32 9.30 14.91; Ga51 9.05 3.28 14.41; Sb55 6.81 4.71 14.74; H62 5.47 3.73 15.20; F63 4.39 7.98 16.14; H64 6.87 5.64 16.16"}, "notes_on_the_results": {"doubts": ["The path's start lies 0.43 eV above the adsorbed complex. No path up to it was converged, so a higher saddle may lie there."]}, "run_times": ["search for the lowest product with the learned potential PET-MAD and D3(BJ), 2 runs (62 to 64 atoms): 122 to 144 s each on 16 vCPUs (AMD EPYC).", "r²SCAN+rVV10 relaxation in VASP, with the learned potential PET-MAD choosing the steps, 12 runs (60 to 64 atoms): 714 to 2,695 s each on 32 vCPUs (AMD EPYC, Intel Xeon).", "r²SCAN+rVV10 single point in VASP, after a rough start in RPBE, 16 runs (60 to 64 atoms): 1,106 to 3,343 s each on 32 vCPUs (AMD EPYC, Intel Xeon).", "r²SCAN+rVV10 relaxation of a molecule in VASP, with the learned potential PET-MAD choosing the steps (2 atoms): 112 s on 8 vCPUs (AMD EPYC).", "r²SCAN+rVV10 single point of a molecule in VASP, after a rough start in RPBE (2 atoms): 94 s on 8 vCPUs (AMD EPYC).", "relaxations with the learned potential PET-MAD and D3(BJ) (62 atoms): 66 s on 8 vCPUs (AMD EPYC).", "search for the step's paths with the learned potential PET-MAD and D3(BJ) (64 atoms): 1,311 s on 16 vCPUs (AMD EPYC).", "starts for a second search with the learned potential PET-MAD and D3(BJ) (64 atoms): 142 s on 8 vCPUs (AMD EPYC).", "searches for saddles and their ends with a learned potential, and not DFT (64 atoms): 22 s on one shared H100.", "single points on a second search's paths with the learned potential PET-MAD and D3(BJ) (64 atoms): 61 s on 4 vCPUs (AMD EPYC).", "r²SCAN+rVV10 search for saddles and their ends in VASP, with the learned potential PET-MAD choosing the steps (64 atoms): 24,000 s on 32 vCPUs (AMD EPYC).", "rev-vdW-DF2 single point in VASP, after a rough start in RPBE, 6 runs (62 to 64 atoms): 692 to 1,528 s each on 32 vCPUs (AMD EPYC, Intel Xeon).", "RPBE single point in VASP, after a rough start in RPBE, 6 runs (62 to 64 atoms): 574 to 893 s each on 32 vCPUs (AMD EPYC, Intel Xeon).", "HSE06-D3(BJ) single point in VASP, after a rough start in RPBE, 6 runs (62 to 64 atoms): 9,125 to 17,166 s each on 32 vCPUs (AMD EPYC, Intel Xeon).", "rev-vdW-DF2 single point of a molecule in VASP, after a rough start in RPBE (2 atoms): 34 s on 8 vCPUs (AMD EPYC).", "RPBE single point of a molecule in VASP, after a rough start in RPBE (2 atoms): 20 s on 8 vCPUs (AMD EPYC).", "HSE06-D3(BJ) single point of a molecule in VASP, after a rough start in RPBE (2 atoms): 30 s on 8 vCPUs (AMD EPYC).", "r²SCAN+rVV10 force constants by finite differences in VASP, 4 runs (62 to 64 atoms): 7,997 to 15,305 s each on 32 vCPUs (AMD EPYC, Intel Xeon).", "r²SCAN+rVV10 force constants by finite differences in VASP (2 atoms): 263 s on 8 vCPUs (AMD EPYC).", "r²SCAN+rVV10 relaxation in VASP, by BFGS steps (62 atoms): 3,074 s on 32 vCPUs (AMD EPYC)."]}